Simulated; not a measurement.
{"material": "amorphous Pr₀.₇Al₀.₃O₁.₅ on GaN", "family": "amorphous insulators on GaN and silicon carbide", "design": {"channel": "GaN", "host": "Pr", "guest": "Al", "share": 0.3, "nitrogen": 0}, "what": "one cell of amorphous Pr₀.₇Al₀.₃O₁.₅", "formula": "Al12Pr28O60", "method": "Quenched from the melt with the learned potential PET-MAD, which also gave the vibrations, and relaxed with its cell in r²SCAN (our DFT code). The gap with vibrations is from one snapshot, so its difference from the gap at rest is noisy. A gap is at Γ. It passes over one filled level for every 20 anions, and up to as many empty ones that are spread over fewer than ten atoms. The optical permittivity is from r²SCAN in VASP.", "check_against_measurements": {"summary": "Barriers for holes were compared with 18 photoemission values from three groups, mostly of simple oxides on GaN. A change of insulator within one group's values was 0.63 eV off, against 1.03 eV for predicting no change, but among the metal oxides alone it was hardly better than predicting no change. Barriers for electrons failed the same check (1.6 eV off, no better than no change), and oxynitrides, the interface's own dipole and the other properties are unchecked.", "properties": {"barrier for holes": {"bar": "missed, with an error in a change of 0.63 eV, where 0.5 was allowed and predicting no change gives 1.03", "least_change_taken_as_resolved": "0.65 eV"}}, "failed": {"barrier for electrons": "an error in a change of 1.63 eV, against a bar of 0.50 and 1.60 for predicting no change"}}, "known_limit": "Against 12 measured cases on GaN and SiC, ten of this method's conduction edges were within about 0.8 eV, as often high as low. MgO's was about 3 eV too low, and that of an oxide of Al and Ti 1.5 eV too high. So a change in the barrier for electrons between insulators was no better than predicting none. Where our DFT code holds a lanthanide's 4f shell in the core, it uses pslibrary's PAW files with an added f projector. That projector was set by agreement with VASP, so a repeat in VASP isn't wholly independent.", "caveats": ["The learned potential treated Pr as La. DFT has Pr with its 4f shell in the core, so the edges leave out any 4f levels.", "By our own rule, a cell is partly crystallised if its cations' strongest Bragg peak is over half a perfect crystal's. Glassy ones have 0.15 to 0.4 of it, and some lie between.", "The hybrid's gaps of these glasses can miss those of real films by about 2 eV either way. Silica's is 9.9 eV against a measured 8.9 (Afanas'ev and Stesmans, 2000), and MgO's barriers on GaN are 2.3 eV for holes and 0.1 for electrons, against a measured 1.2 and 2.8 (Supardan and colleagues, 2019)."], "quench_ps": 13.8, "partly_crystallised": false, "density_g_cm3": 5.728, "optical_permittivity_zz": 3.86, "gap_ev": {"r2scan": 3.774, "hse06": 4.747, "dielectric_dependent_pbe0": 5.566, "dielectric_dependent_pbe0_with_vibrations": 5.259}, "cations": {"Al": {"anions_around": 4.167, "median_bond_angstrom": 1.778}, "Pr": {"anions_around": 6.821, "median_bond_angstrom": 2.474}}, "largest_force_left_ev_angstrom": 0.029, "structure_from_learned_potential": {"lattice_angstrom": [[11.588, 0.0, 0.0], [0.0, 11.588, 0.0], [0.0, 0.0, 11.588]], "sites_fractional": [["Al", 0.5837, 0.2641, 0.3062], ["O", 0.0615, 0.4735, 0.434], ["O", 0.351, 0.1714, 0.7859], ["Pr", 0.3415, 0.6981, 0.5905], ["Al", 0.231, 0.873, 0.8225], ["Pr", 0.5118, 0.4735, 0.0122], ["Pr", 0.0665, 0.3698, 0.9451], ["Pr", 0.626, 0.5249, 0.3965], ["O", 0.4922, 0.6824, 0.3762], ["O", 0.5504, 0.767, 0.6204], ["O", 0.455, 0.6682, 0.9814], ["Pr", 0.7532, 0.6894, 0.6413], ["O", 0.8065, 0.6126, 0.4621], ["Pr", 0.2607, 0.6786, 0.0165], ["O", 0.6857, 0.1792, 0.2284], ["Pr", 0.778, 0.3617, 0.1374], ["Pr", 0.3222, 0.322, 0.1708], ["O", 0.1449, 0.7327, 0.6035], ["Al", 0.1263, 0.3385, 0.447], ["Pr", 0.7517, 0.4391, 0.8065], ["O", 0.176, 0.0373, 0.5558], ["O", 0.8972, 0.8644, 0.0257], ["Pr", 0.0339, 0.8665, 0.5365], ["O", 0.5512, 0.013, 0.7166], ["Pr", 0.7443, 0.0437, 0.659], ["Al", 0.2297, 0.7806, 0.2884], ["O", 0.1478, 0.8939, 0.346], ["O", 0.1339, 0.7625, 0.8661], ["Pr", 0.0654, 0.6053, 0.7371], ["Al", 0.3874, 0.3256, 0.4656], ["Al", 0.412, 0.9672, 0.2561], ["O", 0.9375, 0.7618, 0.3518], ["Pr", 0.308, 0.0825, 0.9832], ["O", 0.4367, 0.2464, 0.3458], ["Al", 0.8449, 0.1725, 0.9233], ["Al", 0.3767, 0.5873, 0.3381], ["O", 0.3904, 0.5542, 0.1924], ["Pr", 0.9648, 0.9195, 0.8458], ["O", 0.7103, 0.6344, 0.8246], ["O", 0.474, 0.2865, 0.5855], ["Pr", 0.567, 0.8829, 0.4593], ["O", 0.816, 0.9495, 0.2724], ["O", 0.0103, 0.2491, 0.4968], ["O", 0.5248, 0.0265, 0.9707], ["O", 0.3316, 0.078, 0.1924], ["Pr", 0.0796, 0.5188, 0.2308], ["Pr", 0.8781, 0.4232, 0.5049], ["O", 0.7037, 0.2438, 0.6832], ["O", 0.9195, 0.6226, 0.1714], ["O", 0.719, 0.7203, 0.2866], ["O", 0.6501, 0.8148, 0.02], ["O", 0.9273, 0.7744, 0.716], ["Pr", 0.3433, 0.3818, 0.7364], ["O", 0.2548, 0.6635, 0.3798], ["O", 0.893, 0.5164, 0.6708], ["Pr", 0.3727, 0.0544, 0.6288], ["Al", 0.8476, 0.628, 0.3077], ["O", 0.022, 0.0943, 0.2586], ["O", 0.181, 0.3061, 0.3092], ["O", 0.1981, 0.4792, 0.0638], ["O", 0.8997, 0.1411, 0.0625], ["O", 0.9464, 0.0198, 0.6568], ["O", 0.2508, 0.2964, 0.5305], ["O", 0.5814, 0.3917, 0.222], ["O", 0.8147, 0.4734, 0.3048], ["O", 0.9433, 0.524, 0.9088], ["Pr", 0.5591, 0.1877, 0.8564], ["O", 0.3278, 0.8758, 0.9408], ["Al", 0.0227, 0.1925, 0.1416], ["Al", 0.8019, 0.8282, 0.3619], ["O", 0.4041, 0.473, 0.4351], ["Pr", 0.5172, 0.8429, 0.8576], ["O", 0.2912, 0.5742, 0.7267], ["Pr", 0.5366, 0.7363, 0.1663], ["O", 0.3331, 0.8677, 0.7101], ["O", 0.1446, 0.7237, 0.1748], ["O", 0.9522, 0.2267, 0.8344], ["Pr", 0.0828, 0.172, 0.6839], ["O", 0.6994, 0.5116, 0.0341], ["O", 0.1529, 0.0042, 0.8276], ["Pr", 0.8199, 0.127, 0.3649], ["O", 0.7785, 0.0451, 0.8724], ["O", 0.3516, 0.8306, 0.2125], ["O", 0.1483, 0.3673, 0.7664], ["O", 0.535, 0.3974, 0.83], ["Pr", 0.0011, 0.8809, 0.1912], ["O", 0.9826, 0.3416, 0.1537], ["O", 0.558, 0.9293, 0.237], ["Al", 0.6226, 0.3174, 0.5797], ["O", 0.3936, 0.9819, 0.4112], ["O", 0.6604, 0.4656, 0.593], ["Pr", 0.2015, 0.0917, 0.3641], ["O", 0.6759, 0.065, 0.4733], ["O", 0.1539, 0.2027, 0.0624], ["O", 0.7333, 0.2742, 0.9475], ["Pr", 0.8195, 0.6717, 0.9928], ["O", 0.4183, 0.2731, 0.0096], ["O", 0.6685, 0.3037, 0.4313], ["Pr", 0.7001, 0.9942, 0.0847], ["O", 0.7739, 0.8594, 0.5059]]}, "structure_after_r2scan": {"lattice_angstrom": [[11.665, 0.022, -0.17], [0.022, 11.057, -0.29], [-0.17, -0.29, 11.763]], "sites_fractional": [["Al", 0.5939, 0.3064, 0.3027], ["O", 0.0714, 0.4925, 0.5213], ["O", 0.3595, 0.1619, 0.7834], ["Pr", 0.3625, 0.6877, 0.571], ["Al", 0.2452, 0.8329, 0.7908], ["Pr", 0.4977, 0.4533, 0.0352], ["Pr", 0.0477, 0.3662, 0.9349], ["Pr", 0.6108, 0.5671, 0.4316], ["O", 0.4653, 0.6848, 0.3542], ["O", 0.569, 0.7409, 0.5617], ["O", 0.4482, 0.6581, 0.0067], ["Pr", 0.7646, 0.7, 0.6493], ["O", 0.8073, 0.6039, 0.472], ["Pr", 0.2485, 0.6848, 0.0235], ["O", 0.6906, 0.2135, 0.2224], ["Pr", 0.789, 0.4025, 0.1269], ["Pr", 0.2903, 0.2991, 0.1653], ["O", 0.1875, 0.7766, 0.6372], ["Al", 0.1285, 0.3583, 0.4661], ["Pr", 0.7239, 0.4509, 0.8201], ["O", 0.1739, 0.0356, 0.5509], ["O", 0.948, 0.8386, 0.0073], ["Pr", 0.0438, 0.8633, 0.5347], ["O", 0.5627, 0.0237, 0.6481], ["Pr", 0.7708, 0.0607, 0.6482], ["Al", 0.2189, 0.7774, 0.2868], ["O", 0.1391, 0.8972, 0.3457], ["O", 0.1427, 0.7368, 0.8571], ["Pr", 0.0878, 0.5912, 0.7057], ["Al", 0.3938, 0.33, 0.4615], ["Al", 0.3946, 0.9688, 0.2621], ["O", 0.9356, 0.7569, 0.3592], ["Pr", 0.3115, 0.0677, 0.9632], ["O", 0.4477, 0.2728, 0.331], ["Al", 0.8356, 0.152, 0.9221], ["Al", 0.3612, 0.5711, 0.329], ["O", 0.361, 0.5062, 0.1931], ["Pr", 0.9939, 0.9131, 0.8379], ["O", 0.6912, 0.6791, 0.8278], ["O", 0.4793, 0.2958, 0.5816], ["Pr", 0.5794, 0.9278, 0.4632], ["O", 0.8119, 0.953, 0.2764], ["O", 0.017, 0.2481, 0.4915], ["O", 0.5219, 0.0169, 0.957], ["O", 0.3098, 0.0809, 0.2016], ["Pr", 0.0686, 0.5137, 0.2247], ["Pr", 0.8747, 0.4213, 0.5294], ["O", 0.7115, 0.264, 0.6839], ["O", 0.8821, 0.6117, 0.1745], ["O", 0.7117, 0.7175, 0.3111], ["O", 0.6605, 0.8202, 0.049], ["O", 0.9515, 0.7701, 0.6963], ["Pr", 0.3493, 0.3742, 0.7295], ["O", 0.238, 0.6527, 0.3719], ["O", 0.8889, 0.5189, 0.7019], ["Pr", 0.3591, 0.0222, 0.6342], ["Al", 0.849, 0.6165, 0.3243], ["O", 0.0239, 0.0965, 0.2459], ["O", 0.1657, 0.3468, 0.3219], ["O", 0.1715, 0.4782, 0.0545], ["O", 0.8863, 0.1027, 0.0568], ["O", 0.9617, 0.0154, 0.6499], ["O", 0.2591, 0.2897, 0.5209], ["O", 0.6042, 0.4457, 0.2351], ["O", 0.8875, 0.455, 0.3223], ["O", 0.888, 0.4834, 0.9481], ["Pr", 0.5661, 0.1713, 0.8348], ["O", 0.3232, 0.8562, 0.9319], ["Al", 0.0142, 0.1728, 0.1172], ["Al", 0.8036, 0.8351, 0.3719], ["O", 0.4011, 0.4882, 0.4508], ["Pr", 0.5236, 0.8053, 0.884], ["O", 0.3057, 0.5693, 0.7062], ["Pr", 0.5415, 0.7333, 0.1804], ["O", 0.3848, 0.8419, 0.7229], ["O", 0.1264, 0.7185, 0.1761], ["O", 0.9554, 0.1852, 0.8417], ["Pr", 0.0905, 0.169, 0.6834], ["O", 0.6733, 0.5285, 0.0219], ["O", 0.1807, 0.9856, 0.7974], ["Pr", 0.8407, 0.1588, 0.3439], ["O", 0.7586, 0.033, 0.8505], ["O", 0.3371, 0.8247, 0.2081], ["O", 0.1456, 0.3709, 0.7635], ["O", 0.5216, 0.3851, 0.8395], ["Pr", 0.9878, 0.8815, 0.1944], ["O", 0.9801, 0.3276, 0.1289], ["O", 0.5427, 0.9456, 0.2411], ["Al", 0.6246, 0.334, 0.5815], ["O", 0.3831, 0.988, 0.4155], ["O", 0.6563, 0.488, 0.6185], ["Pr", 0.1893, 0.1026, 0.3714], ["O", 0.7153, 0.0956, 0.4633], ["O", 0.1428, 0.1796, 0.0401], ["O", 0.7281, 0.2625, 0.9521], ["Pr", 0.8134, 0.6839, 0.9962], ["O", 0.4139, 0.2563, 0.0233], ["O", 0.6692, 0.3406, 0.4369], ["Pr", 0.6708, 0.0228, 0.0987], ["O", 0.7814, 0.8711, 0.5153]]}, "run_times": ["r²SCAN and HSE06 on the channel's crystal in our DFT code (4 atoms): 11 s on 16 vCPUs (Intel Xeon).", "melt, quench and vibrations of the glass with PET-MAD, 6 runs (100 atoms): 1,704 to 2,248 s each on 4 vCPUs (AMD EPYC).", "r²SCAN relaxation of the glass in our DFT code, 6 runs (100 atoms): 174 to 504 s each on 16 vCPUs (AMD EPYC).", "levels of the glass in our DFT code, once with HSE06 and twice with dielectric-dependent PBE0, 6 runs (100 atoms): 369 to 970 s each on 16 vCPUs (AMD EPYC, Intel Xeon).", "melt and quench of the insulator on the channel with PET-MAD, 10 runs (277 atoms): 796 to 1,995 s each on 16 vCPUs (AMD EPYC).", "r²SCAN relaxation of the stack in our DFT code, 10 runs (367 atoms): 469 to 1,145 s each on 16 vCPUs (Intel Xeon)."]}